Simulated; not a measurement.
{"formula": "La2ZnPdO6", "space_group": "R-3", "property": "elastic stiffness", "method": {"name": "r²SCAN, from the stresses under strains of about 1% with the atoms relaxed, at 0 K", "program": "dft", "known_error": "In our tests of r²SCAN on semiconductors and insulators without moments, the bulk modulus was typically 6% from the measured one (167 crystals), and the shear modulus 4%, mostly too high (57)."}, "notes": ["The constants are the independent ones, in Voigt's notation, with x along a and y in the plane of a and b.", "The first three moduli are a polycrystal's, as Hill's means of Reuss's and Voigt's bounds, and they give the sound speeds and the Debye temperature. The hydrostatic bulk modulus is a single crystal's, in the limit of zero pressure. The minimum conductivity is Cahill's estimate of what vibrations alone would carry in the same solid fully disordered, at high temperature, and isn't the crystal's.", "An elastically stable crystal can still have unstable vibrations.", "The remaining notes are on the crystal's structure and ground state.", "The gap of an oxide of Zn, Cd, In or tetravalent Sn in r²SCAN is often half the real one."], "values": {"bulk_modulus_GPa": 166, "shear_modulus_GPa": 57.5, "young_modulus_GPa": 155, "poisson_ratio": 0.34, "elastically_stable": true, "elastic_constants_GPa": {"C11": 260, "C12": 140, "C13": 124, "C33": 210, "C44": 60.9, "C14": -3.9, "C15": 13.9}, "density_g_per_cm3": 7.33, "hydrostatic_bulk_modulus_GPa": 164, "bulk_modulus_bounds_GPa": [164, 167], "shear_modulus_bounds_GPa": [56.0, 59.0], "universal_anisotropy_index": 0.29, "bulk_over_shear_modulus": 2.88, "young_moduli_along_x_y_z_GPa": [156, 156, 132], "linear_compressibilities_along_x_y_z_per_TPa": [1.61, 1.61, 2.85], "longitudinal_sound_speed_km_per_s": 5.75, "transverse_sound_speed_km_per_s": 2.8, "mean_sound_speed_km_per_s": 3.15, "debye_temperature_K": 405, "minimum_lattice_thermal_conductivity_W_per_m_K": 1.2}, "structure": {"cell": {"a": 5.671, "c": 13.312}, "sites": [["La", "6c", 0, 0, 0.2508], ["Zn", "3a", 0, 0, 0], ["Pd", "3b", 0, 0, 0.5], ["O", "18f", 0.006, 0.4252, 0.2501]], "relaxed_in": "r²SCAN", "starting_structure": "a calculated one from the Alexandria database"}, "ground_state": {"method": "r²SCAN", "program": "dft", "energy_above_hull_meV_per_atom": 9, "magnetic_order": "none"}, "notes_on_the_results": {"notes": ["The remaining notes are on the crystal's structure and ground state.", "The crystal lies 9 meV per atom above another structure of this formula, one from Alexandria in space group P2_1/c."]}, "run_times": {"this_property": ["r²SCAN relaxation in a fixed cell for the elastic constants, 5 runs (10 atoms, 162 k-points): from 5 s (1 step) to 20 s (7 steps) on 16 vCPUs, summing to 76 s."]}}